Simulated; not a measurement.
{"formula": "BaYF5", "space_group": "C2/c", "property": "relaxed structure and formation energy", "method": {"name": "r²SCAN", "program": "dft", "known_error": "On oxides and halides in our tests, it missed measured formation enthalpies by 0.07 eV per atom and volumes by 1% on average. Its competing phases and elements may have used one too. Put on one zero, their energies agreed within 0.13 meV per atom in nine of ten, but about one magnetic run in fifty ended in another state."}, "notes": ["A learned potential took the relaxation's first steps, and DFT finished it. No distortion of lower symmetry was looked for, except any that an order of spins or orbitals brings, so the crystal may be unstable against one.", "The hull is built from a list of measured and predicted phases of these elements, in the same method. Most of those were relaxed by a learned potential and then loosely by DFT, which in a few left the potential's cell as it was.", "In our tests the cohesive energies of 22 transition metals missed by 0.4 eV per atom on average, and a compound carries its elements' errors in proportion.", "A label such as F1 counts that element's sites, in the structure's order.", "The formation energy is relative to bcc Ba, hcp Y (ferromagnetic in r²SCAN, unlike the real metal; the moments lower that metal by about 40 meV per Y atom) and F₂ molecules.", "The relaxed crystal is itself among the listed phases, one from the Materials Project.", "The gap of a halide in r²SCAN is typically 25 to 35% too narrow, by our tests."], "values": {"formation_energy_eV_per_atom": -4.385, "energy_above_hull_meV_per_atom": 8, "cohesive_energy_eV_per_atom": 5.89, "band_gap_eV": 8.16, "gap_is_direct": true, "least_direct_gap_eV": 8.16, "density_g_per_cm3": 5.09, "volume_Å3_per_atom": 14.96, "magnetic_order": "none", "dimensions_of_bonding": 3, "is_polar": false, "nearest_neighbours_Å": {"Y–F": 2.24, "Ba–F": 2.68}, "neighbours": {"Ba": "10 F (4 at 2.68, 4 at 2.71 and 2 at 3.06 Å)", "Y": "8 F at 2.24 to 2.32 Å [YF₈ square antiprism]", "F1": "2 Y at 2.32 Å (144° apart) and 2 Ba at 3.06 Å", "F2": "1 Y at 2.27 Å and 3 Ba (1 at 2.68 and 2 at 2.71 Å)", "F3": "2 Y at 2.24 and 2.30 Å (113° apart) and 1 Ba at 2.68 Å"}, "shortest_distances_of_other_pairs_Å": {"Y–Y": 3.78, "Ba–Y": 3.93}, "lowest_mixture_of_other_formulas": [{"formula": "Ba4Y3F17", "space_group": "P1", "share_of_atoms": 0.686, "formation_energy_eV_per_atom": -4.376, "structure_is_from": "the Materials Project"}, {"formula": "BaY2F8", "space_group": "C2/m", "share_of_atoms": 0.314, "formation_energy_eV_per_atom": -4.432, "structure_is_from": "the Materials Project"}], "energy_above_that_mixture_meV_per_atom": 8}, "structure": {"cell": {"a": 4.424, "b": 16.165, "c": 5.865, "beta": 92.67}, "sites": [["Ba", "4e", 0, 0.1726, 0.25], ["Y", "4e", 0, 0.4262, 0.25], ["F", "4e", 0, 0.882, 0.25], ["F", "8f", 0.0112, 0.3162, 0.011], ["F", "8f", 0.227, 0.4655, 0.5934]], "relaxed_in": "r²SCAN", "before_relaxation": {"source": "a calculated one from the Materials Project", "space_group": "C2/c", "cell": {"a": 4.426, "b": 16.19, "c": 5.878, "beta": 92.59}, "sites": [["Ba", "4e", 0, 0.1726, 0.25], ["Y", "4e", 0, 0.4262, 0.25], ["F", "4e", 0, 0.8822, 0.25], ["F", "8f", 0.0118, 0.3165, 0.012], ["F", "8f", 0.2266, 0.4658, 0.5924]]}}, "notes_on_the_results": {"notes": ["Through its 10 F, Ba shares faces with 2 Y, edges with 6 Ba and 3 Y, and corners with 2 Ba and 2 Y. Through its 8 F, Y shares faces with 2 Ba, edges with 3 Ba and 2 Y, and corners with 2 Ba and 2 Y.", "Learned potentials relaxed some other structures of this formula and put them higher, and DFT didn't calculate them, so one may still be lower. The nearest are in space groups P4/mmm and P2_1/m, and are estimated to lie about 20 and 55 meV per atom higher.", "No moments survive from a start with parallel spins.", "The band gap is direct, at Γ."]}, "run_times": {"relaxation_and_ground_state": ["The learned potential PET-MAD, first guess at the structure, which DFT may not use (14 atoms): 11 s on 4 vCPUs (Intel Xeon).", "r²SCAN single point (14 atoms, 40 k-points, spin-polarised): 17 s on 4 vCPUs (Intel Xeon Platinum 8488C).", "r²SCAN single point (14 atoms, 216 k-points): 8 s on 16 vCPUs (Intel Xeon).", "r²SCAN relaxation (14 atoms, 40 k-points, 4 steps): 10 s on 4 vCPUs (Intel Xeon 6975P-C).", "r²SCAN single point with band energies, 2 runs (14 atoms, 40 k-points): 6 s (bands at 15 k-points) and 11 s (bands at 120 k-points) on 16 vCPUs (AMD EPYC).", "r²SCAN single point with band energies (14 atoms, 40 k-points, bands at 19 k-points): 6 s on 4 vCPUs (AMD EPYC 9R45).", "Together these used 9.6 vCPU-minutes."]}}